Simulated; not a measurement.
{"step": "TiCpCl3* + SiH3* → TiCpCl2* + SiH3Cl*", "abbreviations": {"Cp": "cyclopentadienyl, C5H5"}, "face": "Ti₅Si₃(0001)", "about": "Part of a network of reactions for the thermal atomic layer deposition of Ti5Si3 on itself. The slab was cut from the crystal at rev-vdW-DF2's lattice (a = 7.444, c = 5.105 Å), and is 7.7 Å thick, with its lowest 53% of atoms held and Si and Ti outermost. In rev-vdW-DF2 it had the lowest surface energy of 13 endings of 3 low-index faces that aren't polar, each in its smallest cell, at chemical potentials midway between those of the film's equilibria with its two neighbouring solids. It's a magnet in rev-vdW-DF2, with up to 0.3 μB on an atom, and the learned potentials that proposed its structures take no spin. In rev-vdW-DF2's tests of this slab with Cl, CO and an adatom, a finer k-mesh than the energies' moved an energy of adsorption by up to 0.005 eV (0.2%), and more held layers by 0.08 eV (3.8%), where the percentages are of those energies' mean size. The moments lie in the slab's held underside, and the calculated crystal has none. They vary by a few μB a cell with the method and the k-mesh, at little cost in energy. r²SCAN+rVV10 would make the clean slab a stronger magnet, and 10 meV an atom lower than without spin, but that state isn't used.", "method": "Plane-wave PAW DFT in our DFT code. rev-vdW-DF2 made the structures and vibrations, from starts that learned potentials proposed, and r²SCAN+rVV10, optB88-vdW and RPBE are single points on those structures. optB88-vdW is close kin to rev-vdW-DF2, so their agreement shows little, and RPBE has no dispersion, so it binds large fragments too weakly. A star marks what is adsorbed. Each fragment is alone in its cell on a clean face, where a film that grows is crowded and rough. Energies are electronic, with no zero-point energy unless they say so. The slab is Ti54Si36, with its lowest 48 atoms held, in a cell of 1.44 nm² by 27.5 Å, with a dipole correction. Its k-mesh is 2×2 shifted for structures and 2×2 shifted for energies, which are extrapolated from a Gaussian smearing of 0.2 eV. Each energy had a search for lower electronic states. rev-vdW-DF2's also tested for a magnet, and the other methods have spin only where it found one. Wavenumbers are with the slab held still, so by the reduced mass the stretch of a bond to one of its atoms is too low, by up to about half where that atom is much the lighter. Reactants and products are each at their lowest found, and apart, from runs that aren't among those timed here. For a metal complex that any cycle doses, a whole silane, H2, O2, O3 and N2O, that is only among the forms in which it lands from the gas. Atoms count as bonded within 1.22 times the sum of their covalent radii plus 0.1 Å, and hollows of different stacking aren't told apart.", "search": "The learned potential PET-MAD began 36 scans and 80 guesses with the bonds half made, and refined the lowest, which it also tried at 24 other places. Another learned potential climbed from 32 copies of the lowest tops. DFT tried 2 of the lowest paths, and a lower one may exist. Moves between sites and conformers are taken to be faster than the step. One calculator jumped between all these structures, which is the likely cause of any warning on its trajectory's energy.", "known_errors": ["Against 15 barriers of small molecules on Ru, Rh, Ir and NiAl, derived from measurements (three are those of functionals that match molecular beams, one of them RPBE), the mean absolute error was 0.41 eV (46% of the mean size) in rev-vdW-DF2, 0.50 (55%) in r²SCAN+rVV10, 0.35 (39%) in optB88-vdW and 0.16 (18%) in RPBE. On average rev-vdW-DF2 put the 7 from the gas 0.56 eV (77%) too low, the 5 splittings on the surface 0.29 eV (31%) too low and the 3 recombinations 0.28 eV (22%) too high. In rev-vdW-DF2, 29 differences between them of over 0.2 eV (0.87 on average) were 58% off, and 86% had the right sign. So rev-vdW-DF2 missed our pass mark (0.2 eV and 25%, with differences under 50% off and 85% right in sign). RPBE met it. Trends between faces are barely tested. No measured case had a halogen, a precursor or a large ligand, or was on Mo or a silicide.", "In all 26 whole reactions that were checked against tabulated enthalpies (of metal halides, carbonyls and RuO₄), all four methods put the way from the gaseous precursor to the film too far uphill, by a mean 1.6 to 1.9 eV a molecule (47% to 57% of the mean size). Their spread doesn't show this error, and how it's shared among the steps is unknown.", "A random 162 steps were searched again on PET-MAD alone, about three times as hard and from another seed. In rev-vdW-DF2 its top was over 0.1 eV lower (about 14% of a typical barrier) in 24, and that much higher in 11. Only 10 of the lower ones were converged saddles that lead to the products, and those were at most 0.5 eV lower.", "As a test of the program alone, VASP made r²SCAN+rVV10 single points on the same structures for 1099 steps of smaller fragments without spin. Its barriers differed from our DFT code's by a mean 0.004 eV (0.6% of their mean size), and by at most 0.03."], "outcome": "The top is a saddle that was converged on DFT's forces, with a negative curvature along its mode. DFT relaxations from its two sides gave the structures before and after it. Those could stop at 0.05 eV/Å, so either may be a shelf and no true minimum.", "top_above_the_reactants_eV": {"rev-vdW-DF2": 2.15, "r²SCAN+rVV10": 2.31, "optB88-vdW": 2.14, "RPBE": 2.38, "range": "0.24 eV, 11% of their mean size (0.17 eV without RPBE)"}, "reaction_energy_eV": {"rev-vdW-DF2": -1.1, "r²SCAN+rVV10": -1.04, "optB88-vdW": -0.88, "RPBE": -0.45, "range": "0.65 eV, 75% of their mean size (0.22 eV without RPBE)", "signs": "agree"}, "rates": {"about": "By transition-state theory, at kT/h over the highest in free energy of the top and the two sides, with no tunnelling, diffusion or count of equivalent paths. Where two fragments meet, a constant is per site, and is to be multiplied by both coverages. The adsorbate's atoms vibrate harmonically on a rigid slab, with imaginary modes and those under 50 cm⁻¹ raised to that, which understates the entropy of what is loosely bound.", "°C": [200, 300, 400], "forward": {"rev-vdW-DF2_zero_point_change_to_the_top_eV": -0.02, "rev-vdW-DF2_prefactor_over_the_top_at_300_°C_per_s": "3.5e+12", "log10_rate_constant_per_s": {"rev-vdW-DF2": [-10.1, -6.1, -3.3], "r²SCAN+rVV10": [-11.8, -7.5, -4.5], "optB88-vdW": [-10.0, -6.1, -3.3], "RPBE": [-12.6, -8.2, -5.1], "range": [2.6, 2.1, 1.8], "range_without_RPBE": [1.8, 1.4, 1.2]}}, "backward": {"rev-vdW-DF2_zero_point_change_to_the_top_eV": 0.08, "rev-vdW-DF2_prefactor_over_the_top_at_300_°C_per_s": "7.6e+12", "log10_rate_constant_per_s": {"rev-vdW-DF2": [-22.6, -16.4, -12.1], "r²SCAN+rVV10": [-23.6, -17.3, -12.8], "optB88-vdW": [-20.2, -14.4, -10.3], "RPBE": [-18.1, -12.7, -8.9], "range": [5.5, 4.6, 3.9], "range_without_RPBE": [3.4, 2.9, 2.5]}}}, "in_rev-vdW-DF2": {"apart": {"TiCpCl3*": "Ti to 2 Ti; Cl to 1 Ti (×3)", "SiH3*": "Si to 3 Ti; H to 1 Ti (×2)", "TiCpCl2*": "Ti to 3 Si and 4 Ti; C to 1 Ti (×3); C to 2 Ti (×2); Cl to 1 Ti (×2)", "SiH3Cl*": "Si to 3 Ti; H to 1 Ti (×2); Cl to 1 Ti"}, "along_the_path": {"before": {"eV_against_the_top_on_the_structures_mesh": -1.84, "parting_Ti1–Cl14_Å": 2.28, "forming_Cl14–Si15_Å": 5.96, "bonded": "Ti to 2 Ti; C to 1 Ti; H to 1 Ti (×3); Cl to 1 Ti (×2); Si to 3 Ti"}, "top": {"eV_against_the_top_on_the_structures_mesh": 0.0, "parting_Ti1–Cl14_Å": 2.58, "forming_Cl14–Si15_Å": 2.54, "bonded": "Ti to 3 Ti; Cl to 1 Ti (×2); Si to 1 Si and 1 Ti; H to 1 Ti"}, "after": {"eV_against_the_top_on_the_structures_mesh": -0.38, "parting_Ti1–Cl14_Å": 5.06, "forming_Cl14–Si15_Å": 2.09, "bonded": "Ti to 3 Ti; C to 1 Ti; Cl to 1 Ti (×2); Si to 1 Ti; H to 1 Ti"}}, "at_the_top": {"bonds_to_the_slab_Å": {"Ti1–Ti(s)": [3.03, 3.06, 3.4], "Cl12–Ti(s)": [2.38], "Cl13–Ti(s)": [2.38], "Si15–Si(s)": [2.64], "Si15–Ti(s)": [2.69], "H18–Ti(s)": [1.89]}, "own_bonds_Å": {"Ti1–C2": 2.37, "Ti1–C4": 2.38, "C2–C4": 1.41, "Ti1–C6": 2.37, "C4–C6": 1.43, "Ti1–C8": 2.39, "C6–C8": 1.43, "Ti1–C10": 2.37, "C2–C10": 1.42, "C8–C10": 1.41, "Ti1–Cl12": 2.4, "Ti1–Cl13": 2.4, "Ti1–Cl14": 2.58, "Cl14–Si15": 2.54, "Si15–H16": 1.49, "Si15–H17": 1.49, "Si15–H18": 1.6}, "bader_charge_e": -0.87, "bader_charges_e": {"Ti1": 1.33, "C2": -0.13, "C4": -0.11, "C6": -0.25, "C8": -0.11, "C10": -0.12, "Cl12": -0.63, "Cl13": -0.64, "Cl14": -0.66, "Si15": 2.04}, "work_function_eV": {"clean": 4.54, "with_it": 4.44}, "d_band_centre_of_the_bonded_atoms_when_clean_eV": 0.95, "moment_of_the_cell_μB": {"clean": 1.9, "with_it": 2.19}, "largest_move_of_a_slab_atom_Å": 0.23, "wavenumbers_cm-1": "128i 60 65 69 82 101 107 125 133 147 165 175 185 222 237 243 260 267 301 341 360 402 555 587 590 612 730 799 810 815 829 871 899 902 946 969 1022 1040 1060 1123 1230 1286 1346 1366 1415 1420 1496 2122 2138 2849 3134 3143 3152 3155", "structure_Å": "Ti1 0.00 0.00 2.46; C2 -0.73 -1.09 4.43; H3 -1.35 -0.53 5.12; C4 -1.19 -1.87 3.35; H5 -2.23 -2.02 3.06; C6 -0.06 -2.36 2.64; H7 -0.09 -3.20 1.91; C8 1.11 -1.93 3.34; H9 2.13 -2.15 3.04; C10 0.69 -1.13 4.43; H11 1.35 -0.60 5.11; Cl12 2.32 0.52 2.19; Cl13 -2.30 0.67 2.24; Cl14 0.09 2.37 3.48; Si15 1.27 4.17 2.13; H16 2.39 3.18 2.14; H17 1.41 5.08 3.29; H18 -0.24 4.47 1.72; Ti(s) -0.04 -2.25 -0.08; Ti(s) -1.71 0.36 -0.05; Ti(s) 1.62 0.33 -0.08; Ti(s) -0.04 4.92 -0.10; Si(s) 2.42 5.43 0.11"}}, "notes": ["TiCpCl3* is taken as it lands from the gas, with no full bond from its Ti to the slab. A form with one may be much lower, and may be the one in which it lands on another face."], "doubts": ["Some of these results are doubtful; see the notes after them."], "notes_on_the_results": {"doubts": ["TiCpCl3* has no spin in r²SCAN+rVV10, which would make the slab a stronger magnet. Its energy includes rev-vdW-DF2's change with spin less the clean slab's, of -0.01 eV.", "TiCpCl3* had the program's warning on its electronic state: unconfirmed state.", "SiH3* has no spin in r²SCAN+rVV10, which would make the slab a stronger magnet. Its energy includes rev-vdW-DF2's change with spin less the clean slab's, of -0.02 eV.", "SiH3* had the program's warning on its electronic state: unconfirmed state.", "TiCpCl2* has no spin in r²SCAN+rVV10, which would make the slab a stronger magnet. Its energy includes rev-vdW-DF2's change with spin less the clean slab's, of -0.05 eV.", "TiCpCl2* had the program's warning on its electronic state: unconfirmed state.", "TiCpCl2* has a ring that lies on the slab, and holds its Ti by only one carbon, so it's well on the way to splitting.", "SiH3Cl* has no spin in r²SCAN+rVV10, which would make the slab a stronger magnet. Its energy includes rev-vdW-DF2's change with spin less the clean slab's, of -0.01 eV.", "SiH3Cl* had the program's warning on its electronic state: unconfirmed state.", "The top has no spin in r²SCAN+rVV10, which would make the slab a stronger magnet. Its energy includes rev-vdW-DF2's change with spin less the clean slab's, of -0.01 eV.", "The top had the program's warning on its electronic state: unconfirmed state."]}, "run_times": ["a search for a fragment's poses with the learned potential PET-MAD (104 atoms): 1,333 s on 16 vCPUs (AMD EPYC).", "a search for a step's saddles with the learned potential PET-MAD (108 atoms): 3,565 s on 16 vCPUs (Intel Xeon).", "rev-vdW-DF2 search for a saddle and its ends in our DFT code, with the learned potential PET-MAD choosing the steps (108 atoms): 4,410 s on 16 vCPUs (AMD EPYC).", "rev-vdW-DF2 relaxation of a slab in our DFT code (90 atoms): 550 s on 16 vCPUs (Intel Xeon).", "rev-vdW-DF2 single point on a slab in our DFT code, with a search for lower electronic states, 5 runs (90 to 108 atoms): 37 to 2,407 s each on 16 vCPUs (AMD EPYC, Intel Xeon).", "r²SCAN+rVV10 single point on a slab in our DFT code, with a search for lower electronic states, 2 runs (90 to 108 atoms): 142 to 152 s each on 16 vCPUs (AMD EPYC).", "optB88-vdW single point on a slab in our DFT code, with a search for lower electronic states, 2 runs (90 to 108 atoms): 834 to 1,732 s each on 16 vCPUs (AMD EPYC).", "RPBE single point on a slab in our DFT code, with a search for lower electronic states, 2 runs (90 to 108 atoms): 937 to 2,894 s each on 16 vCPUs (AMD EPYC, Intel Xeon).", "searches for saddles and their ends with a learned potential, and not DFT (108 atoms): 31 s on one shared H100.", "rev-vdW-DF2 force constants of an adsorbate by finite differences in our DFT code, 3 runs (108 atoms): 1,594 to 2,233 s each on 16 vCPUs (AMD EPYC, Intel Xeon)."]}